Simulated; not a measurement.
{"formula": "NbMoS3", "space_group": "P2_1/m", "property": "optical response and colour of a metal", "method": {"name": "r²SCAN", "program": "dft", "known_error": "In our tests on 21 metals, its reflectance near 633 nm missed the measured one by 4 percentage points in the median, but by 19 to 28 in copper, TiN and AuAl₂, and in an earlier test by 38 in VN."}, "notes": ["The spectrum is that of independent particles, without local fields or spin–orbit coupling. The free electrons' damping isn't calculated, but taken as 0.1 eV. The transitions between bands are smeared by 0.1 eV, and their lifetimes, which would smooth peaks and dips, are left out.", "A reflectance is a flat surface's at normal incidence, and the colour is that of its mirror reflection in daylight. They and ε are means over polarisations. The film is free-standing and has that mean ε, and the sunlight is AM1.5G. The sphere is far smaller than the wavelength, and a value for a range is a mean over photon energy.", "The lowest plasmon is taken as the first energy at which ε₁ rises through zero with an ε₂ under 2, or under 5 if that zero is sharp. The strongest peak of energy loss can lie far higher. Over 8 eV ε₁ often grazes zero, so the plasmon can be many eV wide, and another zero could have counted. Its energy hasn't been tested against measurement."], "values": {"unscreened_plasma_energy_of_free_electrons_eV": 2.73, "least_unscreened_plasma_energy_over_polarisations_eV": 0.79, "polarisation_of_plasmon_and_onset": "in the direction in which the crystal conducts best", "lowest_plasmon_eV": 22.36, "interband_onset_eV": null, "reflectance_percent": {"450 nm": 38, "550 nm": 36, "633 nm": 39, "650 nm": 39}, "permittivity_at_633_nm": {"ε1": 9.8, "ε2": 11}, "interband_ε2": {"0.5 eV": 17, "0.75 eV": 18, "1 eV": 12, "1.25 eV": 8.2, "1.5 eV": 11, "2 eV": 11, "3 eV": 11, "5 eV": 10}, "colour_CIELAB": {"L*": 67, "a*": 2, "b*": -2, "C*": 3}, "sunlight_absorbed_by_an_opaque_piece_percent": 59, "daylight_through_a_10_nm_film_percent": 38, "width_of_hyperbolic_range_eV": 0.22, "absorption_of_a_small_sphere_in_water_um2_per_um3": {"400 to 700 nm": 10, "700 to 1350 nm": 6.1}, "mean_interband_ε2_from_800_to_2500_nm": 13}, "structure": {"cell": {"a": 6.233, "b": 3.276, "c": 8.759, "beta": 103.82}, "sites": [["Nb", "2e", 0.1894, 0.25, 0.4923], ["Mo", "2e", 0.3875, 0.25, 0.879], ["S", "2e", 0.5315, 0.25, 0.3362], ["S", "2e", 0.7681, 0.25, 0.9843], ["S", "2e", 0.9954, 0.25, 0.7017]], "relaxed_in": "r²SCAN", "starting_structure": "a calculated one from the Alexandria database"}, "ground_state": {"method": "r²SCAN", "program": "dft", "energy_above_hull_meV_per_atom": 58, "magnetic_order": "none"}, "notes_on_the_results": {"notes": ["The free electrons' plasma energy is 2.73 eV (4.4 along b, 1.6 at 28° from c and 0.8 at 14° from a). The plasmon is given for light polarised in the direction in which the crystal conducts best. That polarisation's ε₁ first rises through zero at 1.31 eV, but with an ε₂ of 10 that is too damped to count as a plasmon. The lowest zero that is sharp, or has little loss, is the plasmon at 22.36 eV.", "Up to 8 eV, the mean ε₂ of the transitions between bands has a local peak of 12 at 3.3 eV. For light polarised in the direction in which the crystal conducts best, the ε₂ of the transitions between bands is already over 1 at 0.3 eV, the lowest energy that is looked at, so no onset is given. A clear window, in which it stays under 1 just above the plasmon, is looked for only where the plasmon lies under 5 eV.", "At 633 nm, by axis, ε is 6.6 + 8.8i along b, 9.4 + 16i nearly perpendicular to the bc plane and 13 + 10i at 6° from c. Depending on the polarisation, the reflectance runs from 34 to 45%, a contrast of 11 points.", "The absorption of a small sphere of it in water has no strong, clear peak between 0.5 and 5 eV, but rises to 38 μm² per μm³ by 5 eV. The sphere's plasmon needs ε₁ near −3.5 and a small ε₂.", "From 0.40 eV to 0.62 eV the crystal is hyperbolic: ε₁ is negative for one polarisation and positive for another, and in both larger in size than ε₂. The loss matters least at 0.41 eV, where ε is −87 + 36i along b and 15 + 6.3i at 17° from a. Its lower end is set by the positive ε₁, and just beyond it ε is 15 + 24i perpendicular to the bc plane. Its upper end is set by the negative ε₁, and just beyond it ε is −22 + 22i along b."]}, "run_times": {"this_property": ["r²SCAN single point with independent-particle optics (10 atoms, 336 k-points, 168-point k-mesh for the optics, 118 bands, k·p interpolation between the k-points): 3.2 min on 4 vCPUs (Intel Xeon)."]}}